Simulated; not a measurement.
{"material": "amorphous Sc₀.₈La₀.₂O₁.₅ on GaN", "family": "amorphous insulators on GaN and silicon carbide", "design": {"channel": "GaN", "host": "Sc", "guest": "La", "share": 0.2, "nitrogen": 0}, "what": "one cell of amorphous Sc₀.₈La₀.₂O₁.₅", "formula": "La8Sc32O60", "method": "Quenched from the melt with the learned potential PET-MAD, which also gave the vibrations, and relaxed with its cell in r²SCAN (our DFT code). The gap with vibrations is from one snapshot, so its difference from the gap at rest is noisy. A gap is at Γ. It passes over one filled level for every 20 anions, and up to as many empty ones that are spread over fewer than ten atoms. Our DFT code is version 0.2.0, and VASP is version 6.6.1, in our patched build r10. PET-MAD gives forces in two ways, as the gradient of its energy and by a quicker direct prediction, which needn't agree with it. This cell was quenched with the gradient, and the glasses in the method's own check against measurements with the direct forces. The optical permittivity is from r²SCAN in VASP.", "check_against_measurements": {"summary": "Barriers for holes were compared with 18 photoemission values from three groups, mostly of simple oxides on GaN. A change of insulator within one group's values was 0.63 eV off, against 1.03 eV for predicting no change, but among the metal oxides alone it was hardly better than predicting no change. Barriers for electrons failed the same check (1.6 eV off, no better than no change), and oxynitrides, the interface's own dipole and the other properties are unchecked.", "properties": {"barrier for holes": {"bar": "missed, with an error in a change of 0.63 eV, where 0.5 was allowed and predicting no change gives 1.03", "least_change_taken_as_resolved": "0.65 eV"}}, "failed": {"barrier for electrons": "an error in a change of 1.63 eV, against a bar of 0.50 and 1.60 for predicting no change"}}, "known_limit": "Against 12 measured cases on GaN and SiC, ten of this method's conduction edges were within about 0.8 eV, as often high as low. MgO's was about 3 eV too low, and that of an oxide of Al and Ti 1.5 eV too high. So a change in the barrier for electrons between insulators was no better than predicting none.", "caveats": ["By our own rule, a cell is partly crystallised if its cations' strongest Bragg peak is over half a perfect crystal's. Glassy ones have 0.15 to 0.4 of it, and some lie between.", "The hybrid's gaps of these glasses can miss those of real films by about 2 eV either way. Silica's is 9.9 eV against a measured 8.9 (Afanas'ev and Stesmans, 2000), and MgO's barriers on GaN are 2.3 eV for holes and 0.1 for electrons, against a measured 1.2 and 2.8 (Supardan and colleagues, 2019)."], "quench_ps": 14.1, "partly_crystallised": false, "density_g_cm3": 4.323, "optical_permittivity_zz": 4.159, "gap_ev": {"r2scan": 4.027, "hse06": 5.154, "dielectric_dependent_pbe0": 5.818, "dielectric_dependent_pbe0_with_vibrations": 5.647}, "cations": {"La": {"anions_around": 7.0, "median_bond_angstrom": 2.506}, "Sc": {"anions_around": 5.781, "median_bond_angstrom": 2.106}}, "largest_force_left_ev_angstrom": 0.024, "structure_from_learned_potential": {"lattice_angstrom": [[11.131, 0.0, 0.0], [0.0, 11.131, 0.0], [0.0, 0.0, 11.131]], "sites_fractional": [["La", 0.7939, 0.2596, 0.2472], ["Sc", 0.0269, 0.6681, 0.5403], ["La", 0.1823, 0.1192, 0.8312], ["Sc", 0.7855, 0.7166, 0.7745], ["Sc", 0.9848, 0.4799, 0.303], ["O", 0.5792, 0.0856, 0.5255], ["O", 0.0612, 0.0567, 0.658], ["Sc", 0.0502, 0.191, 0.0971], ["O", 0.0339, 0.312, 0.2425], ["O", 0.835, 0.3251, 0.6542], ["O", 0.5638, 0.1802, 0.7387], ["O", 0.3176, 0.2171, 0.2259], ["O", 0.2616, 0.4552, 0.2193], ["Sc", 0.6058, 0.2425, 0.9115], ["O", 0.9083, 0.1037, 0.1711], ["O", 0.8003, 0.0908, 0.7453], ["O", 0.4176, 0.5678, 0.5646], ["O", 0.1959, 0.6695, 0.4733], ["Sc", 0.9788, 0.7267, 0.9675], ["O", 0.687, 0.3903, 0.8491], ["Sc", 0.692, 0.7299, 0.0385], ["O", 0.107, 0.5918, 0.9388], ["La", 0.461, 0.5945, 0.1632], ["O", 0.3216, 0.16, 0.6768], ["Sc", 0.2275, 0.3242, 0.3452], ["O", 0.4691, 0.265, 0.023], ["Sc", 0.761, 0.4887, 0.5959], ["Sc", 0.2872, 0.7873, 0.3613], ["O", 0.6665, 0.5997, 0.4765], ["O", 0.7482, 0.2546, 0.0335], ["O", 0.3509, 0.3632, 0.4821], ["O", 0.8428, 0.823, 0.0788], ["O", 0.9852, 0.1305, 0.9285], ["Sc", 0.6459, 0.9856, 0.775], ["O", 0.8814, 0.623, 0.6393], ["Sc", 0.7311, 0.552, 0.3104], ["Sc", 0.5577, 0.5227, 0.8371], ["Sc", 0.2491, 0.8742, 0.0766], ["O", 0.6234, 0.8514, 0.4425], ["O", 0.8229, 0.4593, 0.1799], ["Sc", 0.7848, 0.7701, 0.4874], ["O", 0.33, 0.5139, 0.0054], ["O", 0.9132, 0.6615, 0.3961], ["O", 0.0229, 0.6105, 0.1855], ["O", 0.6346, 0.0145, 0.2425], ["Sc", 0.4532, 0.8348, 0.9016], ["Sc", 0.4257, 0.0345, 0.6036], ["Sc", 0.8931, 0.2548, 0.819], ["O", 0.3151, 0.9189, 0.5181], ["O", 0.0807, 0.8303, 0.0649], ["Sc", 0.2332, 0.0594, 0.2796], ["O", 0.8426, 0.4235, 0.4146], ["O", 0.0134, 0.8405, 0.5685], ["Sc", 0.555, 0.8378, 0.272], ["O", 0.2915, 0.761, 0.942], ["O", 0.8461, 0.9066, 0.3943], ["O", 0.52, 0.8083, 0.0794], ["O", 0.449, 0.7118, 0.3518], ["O", 0.1776, 0.2933, 0.974], ["Sc", 0.2911, 0.6065, 0.8521], ["Sc", 0.704, 0.0151, 0.4079], ["Sc", 0.1793, 0.5911, 0.1109], ["O", 0.4501, 0.6753, 0.8017], ["O", 0.6, 0.3634, 0.5698], ["O", 0.6731, 0.7012, 0.2252], ["O", 0.1056, 0.4326, 0.452], ["La", 0.9702, 0.8201, 0.2505], ["Sc", 0.2493, 0.5134, 0.5513], ["Sc", 0.7819, 0.4524, 0.9972], ["Sc", 0.4384, 0.3015, 0.6642], ["O", 0.9362, 0.3937, 0.9223], ["O", 0.8037, 0.165, 0.4565], ["O", 0.1601, 0.1481, 0.4251], ["O", 0.0603, 0.2858, 0.7435], ["O", 0.5764, 0.4585, 0.2866], ["O", 0.4838, 0.9189, 0.7268], ["O", 0.6624, 0.8252, 0.8758], ["O", 0.6213, 0.0567, 0.9427], ["O", 0.6096, 0.5609, 0.0118], ["Sc", 0.921, 0.9452, 0.6909], ["La", 0.5155, 0.7355, 0.5953], ["La", 0.8235, 0.0168, 0.0083], ["Sc", 0.318, 0.3408, 0.0769], ["O", 0.659, 0.6017, 0.7104], ["O", 0.4207, 0.4145, 0.7907], ["O", 0.823, 0.6298, 0.9338], ["O", 0.3682, 0.9395, 0.2444], ["O", 0.141, 0.9088, 0.3442], ["O", 0.2691, 0.7211, 0.1903], ["Sc", 0.1404, 0.9722, 0.5168], ["La", 0.9962, 0.2598, 0.5326], ["O", 0.165, 0.057, 0.1171], ["La", 0.4768, 0.0714, 0.1073], ["Sc", 0.6965, 0.2089, 0.6058], ["Sc", 0.5106, 0.4645, 0.4529], ["Sc", 0.0975, 0.4242, 0.8577], ["O", 0.3523, 0.9852, 0.9605], ["O", 0.7555, 0.8588, 0.6508], ["O", 0.9314, 0.8374, 0.8303], ["O", 0.1824, 0.5284, 0.7164]]}, "structure_after_r2scan": {"lattice_angstrom": [[11.27, 0.537, -0.238], [0.537, 10.884, 0.201], [-0.238, 0.201, 11.027]], "sites_fractional": [["La", 0.7695, 0.2595, 0.2443], ["Sc", 0.0189, 0.6193, 0.5587], ["La", 0.1938, 0.1155, 0.8175], ["Sc", 0.7786, 0.7249, 0.7868], ["Sc", 0.9899, 0.4792, 0.2871], ["O", 0.5605, 0.0954, 0.5243], ["O", 0.0686, 0.0259, 0.6405], ["Sc", 0.0552, 0.2264, 0.0731], ["O", 0.1107, 0.3785, 0.1877], ["O", 0.838, 0.3127, 0.6355], ["O", 0.5785, 0.1799, 0.7376], ["O", 0.332, 0.2059, 0.2219], ["O", 0.3218, 0.4583, 0.2202], ["Sc", 0.6065, 0.2555, 0.9085], ["O", 0.9309, 0.1466, 0.1686], ["O", 0.8072, 0.0903, 0.7517], ["O", 0.4244, 0.5493, 0.6025], ["O", 0.1938, 0.6911, 0.4809], ["Sc", 0.9695, 0.727, 0.9978], ["O", 0.7146, 0.4016, 0.8205], ["Sc", 0.6872, 0.7359, 0.0462], ["O", 0.1011, 0.5951, 0.9441], ["La", 0.4712, 0.5809, 0.1502], ["O", 0.3257, 0.184, 0.671], ["Sc", 0.2521, 0.3317, 0.3375], ["O", 0.4951, 0.2704, 0.0495], ["Sc", 0.7384, 0.4791, 0.6405], ["Sc", 0.2837, 0.7755, 0.3402], ["O", 0.6722, 0.5831, 0.4852], ["O", 0.7562, 0.2654, 0.0178], ["O", 0.3659, 0.3771, 0.4748], ["O", 0.8259, 0.8283, 0.0979], ["O", 0.0024, 0.133, 0.9168], ["Sc", 0.6403, 0.9953, 0.782], ["O", 0.8692, 0.6074, 0.6514], ["Sc", 0.7437, 0.5409, 0.3226], ["Sc", 0.5475, 0.5348, 0.8346], ["Sc", 0.2171, 0.889, 0.0652], ["O", 0.6056, 0.8359, 0.4545], ["O", 0.8303, 0.4643, 0.1734], ["Sc", 0.7755, 0.7466, 0.5064], ["O", 0.3235, 0.5222, 0.9948], ["O", 0.903, 0.6333, 0.4002], ["O", 0.0213, 0.6303, 0.1772], ["O", 0.6159, 0.9902, 0.2522], ["Sc", 0.438, 0.8462, 0.8952], ["Sc", 0.4101, 0.0466, 0.5882], ["Sc", 0.8925, 0.2617, 0.8106], ["O", 0.3213, 0.9031, 0.527], ["O", 0.0455, 0.8717, 0.0699], ["Sc", 0.2296, 0.0628, 0.2839], ["O", 0.8801, 0.3755, 0.3827], ["O", 0.9997, 0.7989, 0.5857], ["Sc", 0.542, 0.823, 0.2822], ["O", 0.2461, 0.8097, 0.9048], ["O", 0.8261, 0.8835, 0.407], ["O", 0.5038, 0.8057, 0.0753], ["O", 0.4436, 0.6743, 0.3615], ["O", 0.1996, 0.294, 0.9513], ["Sc", 0.2551, 0.6386, 0.8542], ["Sc", 0.6806, 0.0018, 0.4192], ["Sc", 0.1806, 0.5617, 0.1207], ["O", 0.4227, 0.6828, 0.812], ["O", 0.6035, 0.366, 0.5729], ["O", 0.6622, 0.6875, 0.2296], ["O", 0.1126, 0.4534, 0.4477], ["La", 0.9614, 0.8185, 0.2735], ["Sc", 0.2589, 0.5218, 0.5487], ["Sc", 0.7917, 0.4532, 0.9929], ["Sc", 0.4519, 0.3105, 0.6615], ["O", 0.9552, 0.3805, 0.9355], ["O", 0.7831, 0.1455, 0.4467], ["O", 0.1751, 0.1837, 0.406], ["O", 0.0568, 0.2955, 0.7306], ["O", 0.6033, 0.4399, 0.2941], ["O", 0.4756, 0.9357, 0.7283], ["O", 0.6455, 0.824, 0.8792], ["O", 0.634, 0.0641, 0.9508], ["O", 0.6164, 0.5562, 0.0031], ["Sc", 0.9178, 0.9377, 0.6925], ["La", 0.4864, 0.7439, 0.5996], ["La", 0.8555, 0.0245, 0.0074], ["Sc", 0.3323, 0.3367, 0.0728], ["O", 0.6451, 0.6274, 0.7195], ["O", 0.4662, 0.3832, 0.8192], ["O", 0.825, 0.6347, 0.9482], ["O", 0.3625, 0.9215, 0.2564], ["O", 0.1341, 0.9151, 0.3529], ["O", 0.253, 0.7193, 0.1717], ["Sc", 0.1422, 0.8892, 0.5348], ["La", 0.0086, 0.2474, 0.5204], ["O", 0.1697, 0.0723, 0.1143], ["La", 0.4745, 0.0638, 0.105], ["Sc", 0.7031, 0.2015, 0.5992], ["Sc", 0.5141, 0.4813, 0.446], ["Sc", 0.0975, 0.4255, 0.8481], ["O", 0.3456, 0.0026, 0.9531], ["O", 0.7525, 0.8683, 0.6543], ["O", 0.9151, 0.8404, 0.846], ["O", 0.1658, 0.5452, 0.7049]]}, "run_times": ["r²SCAN and HSE06 on the channel's crystal in our DFT code (4 atoms): 11 s on 16 vCPUs (Intel Xeon).", "melt and quench of the insulator on the channel with PET-MAD, 10 runs (287 atoms): 689 to 2,045 s each on 16 vCPUs (AMD EPYC, Intel Xeon).", "r²SCAN relaxation of the stack in our DFT code, 10 runs (377 atoms): 352 to 1,118 s each on 16 vCPUs (AMD EPYC, Intel Xeon).", "melt, quench and vibrations of the glass with PET-MAD, on its energy's gradient, 6 runs (100 atoms): 3,072 to 4,235 s each on 4 vCPUs (AMD EPYC).", "r²SCAN relaxation of the glass in our DFT code, 6 runs (100 atoms): 103 to 663 s each on 16 vCPUs (AMD EPYC, Intel Xeon).", "levels of the glass in our DFT code, once with HSE06 and twice with dielectric-dependent PBE0, 6 runs (100 atoms): 262 to 546 s each on 16 vCPUs (AMD EPYC, Intel Xeon)."]}